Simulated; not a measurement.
{"formula": "Sr2YIrO6", "space_group": "P2_1/c", "property": "magnetic moments under pressure", "method": {"name": "r²SCAN, from cells of slightly less and more volume with the shape and atoms relaxed, at 0 K", "program": "dft", "known_error": "In our tests of r²SCAN on three strongly magnetic metals, the net moment's fall with pressure was within 12% of the measured one in two of them, but three times too small in YFe₂, and in 29 crystals whose d ln m/d ln V was 1 or more, another meta-GGA found no magnetic order in half, and typically differed by a factor of two in the rest."}, "notes": ["The values leave out spin–orbit coupling.", "The remaining notes are on the crystal's structure and ground state.", "Without a U, r²SCAN can turn an insulating oxide or halide with moments into a metal.", "The magnetic orders were compared without spin–orbit coupling, which is strong on Ir, and can change which is lowest.", "r²SCAN can give a metal moments that are too large, or that the real one lacks, and can choose the wrong order."], "caution": "The crystal's structure or ground state is in some doubt; see the notes after the results.", "structure": {"cell": {"a": 5.783, "b": 5.803, "c": 9.982, "beta": 124.95}, "sites": [["Sr", "4e", 0.2588, 0.0331, 0.7515], ["Y", "2a", 0, 0, 0], ["Ir", "2d", 0.5, 0, 0.5], ["O", "4e", 0.1959, 0.0145, 0.2657], ["O", "4e", 0.2674, 0.701, 0.0359], ["O", "4e", 0.3391, 0.2294, 0.0379]], "relaxed_in": "r²SCAN", "starting_structure": "a calculated one from the Materials Project"}, "values": {"log_moment_slope_with_log_volume": 0.07, "hydrostatic_bulk_modulus_GPa": 152}, "ground_state": {"method": "r²SCAN", "program": "dft", "energy_above_hull_meV_per_atom": 0, "magnetic_order": "ferromagnetic"}, "notes_on_the_results": {"notes": ["With 2% less and more volume (steps of 0.02 in ln V), and the shape and atoms relaxed, in the same magnetic order, the pressure changes by +3.17 and −2.90 GPa, which is a bulk modulus of 152 GPa. Each 1% of volume changes a by 0.30%, b by 0.37% and c by 0.32%, and the angles too.", "The integral of the spin density's size, which is 0.21 μB per atom, changes by −0.14% when squeezed and by +0.13% when stretched, so d ln m/d ln V is 0.07. The net moment doesn't change.", "The remaining notes are on the crystal's structure and ground state.", "The gap depends on the magnetic order: on the k-points of the final runs in r²SCAN, an order with opposed spins at +11.5 meV per Ir has a gap of about 0.3 eV, where the given order has none.", "Spin–orbit coupling takes the ground state's density of states at the Fermi level from 0.32 to 0.23 per eV per atom.", "By the formula's charges, its Ir has four 5d electrons, and in an octahedron spin–orbit coupling usually leaves such an ion with no moment (J = 0). So the real crystal may well have no moments on Ir, and no order of them. In our tests K₂OsBr₆ and Ba₂YIrO₆ kept their moments even with the coupling, though both are really non-magnetic (Warzanowski et al., doi:10.1103/PhysRevB.108.125120, 2023; and Hammerath et al., arXiv:1707.06027, 2017)."]}, "run_times": {"this_property": ["r²SCAN relaxation in a fixed cell, 9 runs (20 atoms, 350 k-points, spin-polarised): from 85 s (4 steps) to 4.5 min (13 steps) on 16 vCPUs (AMD EPYC), summing to 21 min."]}}